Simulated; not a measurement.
{"formula": "La5TaN6", "space_group": "C2/m", "property": "Bader charges", "method": {"name": "r²SCAN, with Bader's analysis of the density", "program": "our DFT code", "known_error": "In our tests on over 100 crystals, our DFT code's and VASP's mean charges of an element differed by 0.01 e in the median, and by about 0.3 e at most, in perchlorates, where our DFT code's match a calculation with all the electrons."}, "notes": ["Sites are numbered by element in the order of the structure's list, and are given only where an element's atoms differ by 0.05 e or more.", "A Bader charge is not an oxidation state: in a salt it's usually smaller, and in an alloy it also counts how the atoms share the space.", "Our own script averages the atoms' charges, and gives any maximum of the density on a bond between two like atoms of a non-metal or metalloid to those atoms.", "Electrons between the atoms, as in an electride, count as an atom's unless the density has a maximum there.", "The values leave out spin–orbit coupling."], "structure": {"cell": {"a": 6.247, "b": 10.846, "c": 6.188, "beta": 109.19}, "sites": [["La", "2a", 0, 0, 0], ["La", "4g", 0, 0.337, 0], ["La", "4h", 0, 0.1675, 0.5], ["Ta", "2d", 0, 0.5, 0.5], ["N", "4i", 0.2868, 0, 0.7277], ["N", "8j", 0.215, 0.3582, 0.7164]], "relaxed_in": "r²SCAN", "starting_structure": "a calculated one from the Alexandria database"}, "values": {"mean_charges_e": {"La": 1.64, "Ta": 2.45, "N": -1.78}, "charges_of_unlike_sites_e": {"La1": 1.61, "La2": 1.61, "La3": 1.7}, "mean_basin_volumes_Å3": {"La": 19.9, "Ta": 11.1, "N": 14.6}}, "ground_state": {"method": "r²SCAN", "program": "our DFT code", "energy_above_hull_meV_per_atom": 40, "magnetic_order": "none"}, "run_times": {"this_property": ["Our DFT code, r²SCAN single point with Bader charges (12 atoms, 8×8×8 k-mesh): 16 s on 16 vCPUs (AMD EPYC)."]}}